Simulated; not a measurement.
{"material": "amorphous Si₄O₅N₂", "defect": "F in place of O", "method": "These results are calculated by density functional theory, in the hybrid HSE06 unless a key names another functional. The film is modelled by 6 periodic cells, with no surface, which were chosen from 32 for a low energy, a wide gap and few dangling bonds. First learned NEP potentials quenched them from the melt at about 4 K/ps and a chosen density, with springs against gas molecules, and the learned PET-MAD-S 1.6 annealed those. r²SCAN then aged each by keeping whichever of over 100 local disturbances lowered it, and r²SCAN+rVV10 relaxed it to zero stress. Plain r²SCAN then relaxed its atoms once more. Each site is a random O atom of a cell. The film only relaxes about the defect, and isn't melted or annealed with it, so an impurity that was there during growth may be bonded otherwise. Our plane-wave PAW DFT code relaxed each charge at fixed volume and spin, first in r²SCAN (500 eV) from distorted starts and from the neighbouring charges' structures, and then in HSE06 (450 eV) from the best of those, at the k-point (¼, ¼, ¼), with Γ too for the band edges. Spin–orbit coupling and zero-point motion are left out. Charged cells have Kumagai and Oba's correction, and vertical levels that of Gake et al., both in our own code, with the film's dielectric constants from perturbation theory in r²SCAN, at Γ in one to three of its cells.", "known_error": "In our tests, mostly on vacancies, H and main-group guests in oxides and nitrides, a site's thermodynamic level in HSE06 moved by 0.05 eV in VASP at the same structures (root mean square), by 0.2 in a cell four times as large, and by 0.2 with 60% more starts, which moved a mean of six sites by 0.1. Most hardly moved, and a few by 1 eV or more. Those starts moved HSE06's vertical levels by 0.4 eV, and formation energies in both HSE06 and r²SCAN by 0.2, apart from two sites in Si₃N₄. Where we compared them, HSE06's gaps of such cells lay from about 1.5 eV under measured ones (SiO₂ and AlN) to about 1 over (Nb₂O₅), so whether a level near an edge is in a real film's gap isn't settled.", "check_against_measurements": "We found no measured level of an identified defect in an amorphous nitride. In HSE06, eleven vertical levels in amorphous oxides were 0.9 eV from measured absorption, photoemission and detrapping energies (root mean square), which misses our bar of 0.6, though an absorption also has the attraction that these leave out. The error in a change was 1.2 eV, against 2.1 for predicting none. HSE06's thermodynamic levels in two silicate glasses failed against redox potentials in melts: under 80% of pairs were in order, and changes were worse than predicting none. A melt compensates each charge and these cells don't, and the errors follow the defect's charge, by about 1 eV for each unit.", "warnings": ["Some of these results are doubtful; see the notes after them."], "definitions": "A level is the Fermi level at which two relaxed charges are equal in energy, whatever barrier lies between them. A vertical level keeps the atoms of its first charge, and has no attraction between electron and hole. Each method's edges are its own highest filled and lowest empty levels of the same cell with nothing added. They can be tail states, and they and the film's own traps can lie on the miscoordinated atoms that a fast quench leaves. U is the level at which a charge gains an electron less that at which it loses one. It is given only at sites where every carrier is on or beside the defect, so its mean needn't be the difference of the mean levels. A carrier counts as spread if under about half of it lies in a sphere of 15 atoms' volume. So small a cell can't hold a shallow, hydrogen-like state. A state with no unpaired electron is spin-restricted. Each method has its own state of each charge, which is the lowest that it found, except that one with a spread carrier has to be 0.7 eV lower to count, and one with a carrier trapped elsewhere 0.5 eV. Charges that weren't tried can be lower, as the film itself can trap further carriers. A bond is any contact within 0.45 Å of the covalent radii's sum that no third atom bridges at over 80°. Formation energies have the Fermi level at the method's own valence edge, and exchange atoms with F₂ molecules and O₂ molecules. They leave out what the glass itself gained, where undoing the defect shows a gain.", "charges_tried": ["+1", "0", "−1"], "sites": 6, "levels": [{"charges": "+1/0", "above_valence_edge_in_hse06_ev": {"mean": 3.01, "standard_deviation": 0.5, "sites": 6}, "below_conduction_edge_in_hse06_ev": {"mean": 2.45, "standard_deviation": 0.53, "sites": 6}, "above_valence_edge_by_site_in_hse06_ev": [3.22, 3.1, 2.93, 2.2, 2.86, 3.72], "above_valence_edge_where_all_carriers_are_on_or_beside_the_defect_in_hse06_ev": {"mean": 3.25, "standard_deviation": 0.41, "sites": 3}, "above_valence_edge_in_r2scan_ev": {"mean": 2.25, "standard_deviation": 0.49, "sites": 6}, "notes_on_hse06": ["At 3 of the 6 sites a carrier lies mainly on the film's atoms beyond the defect's first neighbours at charge 0, in a trap that the film has anyway or that the defect made.", "At 3 of the 6 sites the spin changes on the atoms beside the F, and hardly on the F itself."]}, {"charges": "0/−1", "above_valence_edge_in_hse06_ev": {"mean": 3.68, "standard_deviation": 0.67, "sites": 6}, "below_conduction_edge_in_hse06_ev": {"mean": 1.77, "standard_deviation": 0.53, "sites": 6}, "above_valence_edge_by_site_in_hse06_ev": [4.01, 2.6, 3.62, 4.09, 3.28, 4.47], "above_valence_edge_where_all_carriers_are_on_or_beside_the_defect_in_hse06_ev": {"mean": 3.11, "standard_deviation": 0.72, "sites": 2}, "above_valence_edge_in_r2scan_ev": {"mean": 2.95, "standard_deviation": 0.71, "sites": 6}, "notes_on_hse06": ["At 2 of the 6 sites a carrier lies mainly on the film's atoms beyond the defect's first neighbours at charge 0 and −1, in a trap that the film has anyway or that the defect made.", "At 2 of the 6 sites the spin changes on the atoms beside the F, and hardly on the F itself.", "At 1 of the 6 sites a carrier lies mainly on the film's atoms beyond the defect's first neighbours at charge 0, in a trap that the film has anyway or that the defect made.", "At 1 of the 6 sites a carrier lies mainly on the film's atoms beyond the defect's first neighbours at charge −1, in a trap that the film has anyway or that the defect made."]}, {"charges": "+1/−1", "above_valence_edge_in_hse06_ev": {"mean": 3.34, "standard_deviation": 0.45, "sites": 6}, "below_conduction_edge_in_hse06_ev": {"mean": 2.11, "standard_deviation": 0.37, "sites": 6}, "above_valence_edge_by_site_in_hse06_ev": [3.62, 2.85, 3.28, 3.15, 3.07, 4.1], "above_valence_edge_where_all_carriers_are_on_or_beside_the_defect_in_hse06_ev": {"mean": 3.07, "standard_deviation": 0.21, "sites": 3}, "above_valence_edge_in_r2scan_ev": {"mean": 2.6, "standard_deviation": 0.45, "sites": 6}, "notes_on_hse06": ["At 3 of the 6 sites a carrier lies mainly on the film's atoms beyond the defect's first neighbours at charge −1, in a trap that the film has anyway or that the defect made."]}], "vertical_levels": [{"from_charge": "+1", "to_charge": "0", "above_valence_edge_in_hse06_ev": {"mean": 5.19, "standard_deviation": 0.77, "sites": 2}, "below_conduction_edge_in_hse06_ev": {"mean": 0.58, "standard_deviation": 0.52, "sites": 2}, "above_valence_edge_by_site_in_hse06_ev": [5.74, null, null, 4.65, null, null], "notes_on_hse06": ["At 4 of the 6 sites there is no value, as a carrier lay away from the defect, the orbital nearest the gap wasn't the defect's, the changed state wasn't found on it, or a calculation failed. The mean leaves such sites out."]}, {"from_charge": "0", "to_charge": "+1", "above_valence_edge_in_hse06_ev": {"mean": 0.4, "standard_deviation": 0.21, "sites": 3}, "below_conduction_edge_in_hse06_ev": {"mean": 4.96, "standard_deviation": 0.36, "sites": 3}, "above_valence_edge_by_site_in_hse06_ev": [null, 0.16, 0.52, null, null, 0.53], "notes_on_hse06": ["At 3 of the 6 sites there is no value, as a carrier lay away from the defect, the orbital nearest the gap wasn't the defect's, the changed state wasn't found on it, or a calculation failed. The mean leaves such sites out."]}, {"from_charge": "0", "to_charge": "−1", "above_valence_edge_in_hse06_ev": {"mean": 5.47, "standard_deviation": 0.32, "sites": 3}, "below_conduction_edge_in_hse06_ev": {"mean": -0.11, "standard_deviation": 0.08, "sites": 3}, "above_valence_edge_by_site_in_hse06_ev": [null, 5.34, 5.23, null, null, 5.84], "notes_on_hse06": ["At 3 of the 6 sites there is no value, as a carrier lay away from the defect, the orbital nearest the gap wasn't the defect's, the changed state wasn't found on it, or a calculation failed. The mean leaves such sites out.", "At 3 of the 6 sites it lies within the conduction band."]}, {"from_charge": "−1", "to_charge": "0", "above_valence_edge_in_hse06_ev": {"mean": 0.29, "sites": 1}, "below_conduction_edge_in_hse06_ev": {"mean": 5.03, "sites": 1}, "above_valence_edge_by_site_in_hse06_ev": [null, 0.29, null, null, null, null], "notes_on_hse06": ["At 5 of the 6 sites there is no value, as a carrier lay away from the defect, the orbital nearest the gap wasn't the defect's, the changed state wasn't found on it, or a calculation failed. The mean leaves such sites out."]}], "u_by_charge_in_hse06_ev": {"0": {"mean": 0.1, "standard_deviation": 0.84, "sites": 2}}, "states_in_hse06": [{"charge": "+1", "sites_where_it_is_the_lowest_of_the_charges_tried_somewhere_in_the_gap": 6, "sites_by_unpaired_electrons": {"0": 6}, "bonds_of_the_added_F": {"Si": {"mean_number": 1.8, "mean_length_angstrom": 1.74}}, "formation_energy_in_hse06_ev": {"mean": -1.03, "standard_deviation": 0.57, "sites": 6}, "formation_energy_in_r2scan_ev": {"mean": -0.35, "standard_deviation": 0.57, "sites": 6}}, {"charge": "0", "sites_by_where_its_carriers_lie": {"some trapped elsewhere in the film": 3, "on or beside the defect": 3}, "sites_where_it_is_the_lowest_of_the_charges_tried_somewhere_in_the_gap": 5, "sites_by_unpaired_electrons": {"1": 6}, "sites_by_element_with_most_spin": {"Si": 6}, "the_guests_spin_and_bonds_are_of": "the 3 of these sites with no carrier elsewhere", "spin_on_the_added_F_where_the_state_has_unpaired_electrons": {"mean": 0.06, "standard_deviation": 0.05, "sites": 3}, "bonds_of_the_added_F": {"Si": {"mean_number": 1.0, "mean_length_angstrom": 1.58}}, "formation_energy_in_hse06_ev": {"mean": 1.97, "standard_deviation": 0.78, "sites": 6}, "formation_energy_in_r2scan_ev": {"mean": 1.9, "standard_deviation": 0.81, "sites": 6}}, {"charge": "−1", "sites_by_where_its_carriers_lie": {"some trapped elsewhere in the film": 3, "on or beside the defect": 3}, "sites_where_it_is_the_lowest_of_the_charges_tried_somewhere_in_the_gap": 6, "sites_by_unpaired_electrons": {"0": 6}, "the_guests_spin_and_bonds_are_of": "the 3 of these sites with no carrier elsewhere", "bonds_of_the_added_F": {"Si": {"mean_number": 1.0, "mean_length_angstrom": 1.63}}, "formation_energy_in_hse06_ev": {"mean": 5.65, "standard_deviation": 0.92, "sites": 6}, "formation_energy_in_r2scan_ev": {"mean": 4.85, "standard_deviation": 0.84, "sites": 6}}], "film": {"cells": 6, "atoms_in_a_cell": {"N": 20, "O": 50, "Si": 40}, "atoms_of_all_its_cells_by_number_of_bonds_in_r2scan": {"N": {"2": 3, "3": 117}, "O": {"2": 298, "3": 2}, "Si": {"3": 1, "4": 239}}, "density_in_r2scan_rvv10_g_per_cm3": 2.5, "static_dielectric_constant_in_r2scan": 4.69, "electronic_dielectric_constant_in_r2scan": 2.55, "gap_in_hse06_ev": 5.45, "gap_in_r2scan_ev": 4.48, "cells_found_to_trap_one_hole_stably_with_nothing_added_in_hse06": "6 of 6", "level_of_that_hole_above_valence_edge_in_hse06_ev": {"mean": 0.21, "standard_deviation": 0.18, "sites": 6}, "cells_found_to_trap_one_electron_stably_with_nothing_added_in_hse06": "6 of 6", "level_of_that_electron_above_valence_edge_in_hse06_ev": {"mean": 4.62, "standard_deviation": 0.86, "sites": 6}}, "notes_on_the_results": {"warnings": ["HSE06 often shares a hole between two O in silica, as at five of our six sites of Al there, where spin resonance finds it on one."]}, "run_times": ["a batch of r²SCAN relaxations in our DFT code, 82 runs (110 atoms): 12 to 652 s each on 16 vCPUs (AMD EPYC).", "a batch of r²SCAN single points in our DFT code, 6 runs (110 atoms): 8 to 16 s each on 16 vCPUs (AMD EPYC).", "a batch of HSE06 relaxations in our DFT code, 33 runs (2 to 110 atoms): 12 to 1,143 s each on 16 vCPUs (AMD EPYC).", "a batch of HSE06 single points in our DFT code, 11 runs (110 atoms): 26 to 347 s each on 16 vCPUs (AMD EPYC)."]}